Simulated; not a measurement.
{"formula": "Sc3Mg2Pt3", "space_group": "P6_3/mcm", "property": "Bader charges", "method": {"name": "r²SCAN, with Bader's analysis of the density", "program": "our DFT code", "known_error": "In our tests on over 100 crystals, our DFT code's and VASP's mean charges of an element differed by 0.01 e in the median, and by about 0.3 e at most, in perchlorates, where our DFT code's match a calculation with all the electrons."}, "notes": ["A Bader charge is not an oxidation state: in a salt it's usually smaller, and in an alloy it also counts how the atoms share the space.", "Our own script averages the atoms' charges, and gives any maximum of the density on a bond between two like atoms of a non-metal or metalloid to those atoms.", "Electrons between the atoms, as in an electride, count as an atom's unless the density has a maximum there.", "The values leave out spin–orbit coupling."], "values": {"mean_charges_e": {"Sc": 1.6, "Mg": 1.55, "Pt": -2.63}, "mean_basin_volumes_Å3": {"Sc": 12.0, "Mg": 5.8, "Pt": 34.5}}, "structure": {"cell": {"a": 7.992, "c": 5.47}, "sites": [["Sc", "6g", 0.2694, 0, 0.25], ["Mg", "4d", "1/3", "2/3", 0], ["Pt", "6g", 0.6173, 0, 0.25]], "relaxed_in": "r²SCAN", "starting_structure": "a calculated one from the Alexandria database"}, "ground_state": {"method": "r²SCAN", "program": "our DFT code", "energy_above_hull_meV_per_atom": 0, "magnetic_order": "none"}, "run_times": {"this_property": ["Our DFT code, r²SCAN single point with Bader charges (16 atoms, 441 k-points): 40 s on 4 vCPUs (AMD EPYC)."]}}